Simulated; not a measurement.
{"formula": "Y6C2OSe3", "space_group": "C2/m", "property": "relaxed structure and formation energy", "method": {"name": "r²SCAN", "program": "dft", "known_error": "On compounds other than oxides and halides in our tests, it missed measured formation enthalpies by 0.06 eV per atom and volumes by 1.6% on average. Its competing phases and elements may have used any of our builds. Put on one zero, their energies agreed within 0.13 meV per atom in nine of ten, but about one magnetic run in fifty ended in another state."}, "notes": ["A learned potential took the relaxation's first steps, and DFT finished it. No distortion of lower symmetry was looked for, except any that an order of spins or orbitals brings, so the crystal may be unstable against one.", "The hull is built from a list of measured and predicted phases of these elements, in the same method. Most of those were relaxed by a learned potential and then loosely by DFT, which in a few left the potential's cell as it was.", "In our tests the cohesive energies of 22 transition metals missed by 0.4 eV per atom on average, and a compound carries its elements' errors in proportion.", "The states at the Fermi level are averaged over about 0.1 eV.", "A label such as Y1 counts that element's sites, in the structure's order.", "Our list of phases has no other structure of this formula, so none was compared."], "structure": {"cell": {"a": 16.893, "b": 3.737, "c": 7.792, "beta": 106.75}, "sites": [["Y", "4i", 0.1601, 0, 0.1132], ["Y", "4i", 0.1765, 0, 0.5563], ["Y", "4i", 0.4861, 0, 0.7692], ["C", "4i", 0.3368, 0, 0.6739], ["O", "2a", 0, 0, 0], ["Se", "2c", 0, 0, 0.5], ["Se", "4i", 0.3358, 0, 0.1668]], "relaxed_in": "r²SCAN", "before_relaxation": {"source": "a calculated one from the Alexandria database", "space_group": "C2/m", "cell": {"a": 16.967, "b": 3.746, "c": 7.83, "beta": 106.9}, "sites": [["Y", "4i", 0.1602, 0, 0.1135], ["Y", "4i", 0.1767, 0, 0.5562], ["Y", "4i", 0.4859, 0, 0.7691], ["C", "4i", 0.3363, 0, 0.6734], ["O", "2a", 0, 0, 0], ["Se", "2c", 0, 0, 0.5], ["Se", "4i", 0.3357, 0, 0.1671]]}}, "values": {"formation_energy_eV_per_atom": -1.782, "energy_above_hull_meV_per_atom": 54, "cohesive_energy_eV_per_atom": 5.98, "band_gap_eV": 0.0, "states_at_fermi_level_per_eV_per_atom": 0.33, "unenhanced_sommerfeld_coefficient_mJ_per_K2_per_mol_of_atoms": 0.77, "density_g_per_cm3": 5.71, "volume_Å3_per_atom": 19.63, "magnetic_order": "none", "dimensions_of_bonding": 3, "is_polar": false, "nearest_neighbours_Å": {"Y–C": 2.42, "Y–O": 2.56, "Y–Se": 2.87}, "neighbours": {"Y1": "2 C at 2.49 Å, 1 O at 2.59 Å, 3 Se (1 at 2.88 and 2 at 2.89 Å) and 3 Y (1 at 3.38 and 2 at 3.43 Å) [YC₂OSe₃ octahedron, angles 81 to 97°]", "Y2": "3 C (2 at 2.55 and 1 at 2.60 Å), 3 Se (1 at 2.89 and 2 at 2.91 Å) and 3 Y (1 at 3.38 and 2 at 3.42 Å) [YC₃Se₃ octahedron, angles 80 to 97°]", "Y3": "1 C at 2.42 Å, 2 O at 2.56 Å and 3 Se (2 at 2.87 and 1 at 2.90 Å) [YCO₂Se₃ octahedron, angles 80 to 95°]", "C": "6 Y at 2.42 to 2.60 Å", "O": "6 Y (4 at 2.56 and 2 at 2.59 Å)", "Se1 and Se2": "6 Y at 2.87 to 2.91 Å"}, "lowest_mixture_of_other_formulas": [{"formula": "Y3CSe2", "space_group": "Fddd", "share_of_atoms": 0.75, "formation_energy_eV_per_atom": -1.649, "structure_is_by_analogy": true}, {"formula": "Y3CO2", "space_group": "Immm", "share_of_atoms": 0.25, "formation_energy_eV_per_atom": -2.398, "structure_is_from": "Alexandria"}], "energy_above_that_mixture_meV_per_atom": 54}, "notes_on_the_results": {"notes": ["Through its 2 C, 1 O and 3 Se, Y1 shares edges with 12 Y, and corners with 6 Y (Y–C/O/Se–Y 176 to 180°). Through its 3 C and 3 Se, Y2 shares edges with 12 Y, and corners with 6 Y (Y–C/Se–Y 176 to 180°). Through its 1 C, 2 O and 3 Se, Y3 shares edges with 12 Y, and corners with 6 Y (Y–C/O/Se–Y 177 to 180°).", "The formation energy is relative to hcp Y (ferromagnetic in r²SCAN, unlike the real metal; the moments lower that metal by about 40 meV per Y atom), graphite, O₂ molecules and trigonal Se.", "No lower state came from starting with parallel spins."]}, "run_times": {"relaxation_and_ground_state": ["The learned potential PET-MAD, first guess at the structure, which DFT may not use (12 atoms): 11 s on 4 vCPUs (AMD EPYC).", "r²SCAN single point, 2 runs (12 atoms): 14 s (36 k-points, spin-polarised) and 15 s (160 k-points, light settings) on 4 vCPUs (AMD EPYC).", "r²SCAN single point, 3 runs (12 atoms): from 12 s (160 k-points, spin-polarised, light settings) to 13 s (405 k-points) on 16 vCPUs (AMD EPYC), summing to 38 s.", "r²SCAN relaxation, 2 runs (12 atoms): 15 s (160 k-points, 5 steps) and 22 s (405 k-points, 4 steps) on 16 vCPUs (AMD EPYC).", "r²SCAN single point with band energies (12 atoms, 192 k-points, bands at 282 k-points): 16 s on 16 vCPUs (AMD EPYC).", "Together these used 27 vCPU-minutes."]}}